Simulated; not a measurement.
{"formula": "PbBiInCl6", "space_group": "P-31c", "property": "Bader charges", "method": {"name": "r²SCAN+rVV10, with Bader's analysis of the density", "program": "our DFT code", "known_error": "In our tests on over 100 crystals, our DFT code's and VASP's mean charges of an element differed by 0.01 e in the median, and by about 0.3 e at most, in perchlorates, where our DFT code's match a calculation with all the electrons."}, "notes": ["A Bader charge is not an oxidation state: in a salt it's usually smaller, and in an alloy it also counts how the atoms share the space.", "Our own script averages the atoms' charges, and gives any maximum of the density on a bond between two like atoms of a non-metal or metalloid to those atoms.", "The values leave out spin–orbit coupling.", "The remaining notes are on the crystal's structure and ground state.", "Without spin–orbit coupling, the gap in r²SCAN+rVV10 of a compound of Pb, Bi or Po can be far wider than the real one, as it is in PbTe and Bi₂Te₃.", "With spin–orbit coupling a gap in r²SCAN+rVV10 is usually too narrow, so it needn't be nearer the real one than the gap without."], "structure": {"cell": {"a": 7.306, "c": 12.805}, "sites": [["Pb", "2c", "1/3", "2/3", 0.25], ["Bi", "2d", "2/3", "1/3", 0.25], ["In", "2b", 0, 0, 0], ["Cl", "12i", 0.0181, 0.3731, 0.6275]], "relaxed_in": "r²SCAN+rVV10", "starting_structure": "a calculated one from the Alexandria database"}, "values": {"mean_charges_e": {"Pb": 1.34, "Bi": 1.75, "In": 0.85, "Cl": -0.66}, "mean_basin_volumes_Å3": {"Pb": 24.6, "Bi": 20.4, "In": 31.3, "Cl": 35.2}}, "ground_state": {"method": "r²SCAN+rVV10", "program": "our DFT code", "energy_above_hull_meV_per_atom": 110, "magnetic_order": "none"}, "notes_on_the_results": {"notes": ["The basins leave out 3% of the cell, where the density is under 0.001 electrons per bohr³."]}, "run_times": {"this_property": ["Our DFT code, r²SCAN+rVV10 single point with Bader charges (18 atoms, 75 k-points): 7 s on 16 vCPUs (AMD EPYC)."]}}